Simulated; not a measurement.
{"formula": "Lu2ZrO5", "space_group": "Cmcm", "property": "point defect", "of": {"defect": "Hf on Lu's site"}, "method": {"name": "HSE06 supercell at one k-point, with the atoms held where r²SCAN left them after a search in PBEsol, and corrected for its size", "program": "VASP 6.6.1, with our DFT code for the band gap and the permittivities, and pydefect 0.10.1 for the correction"}, "notes": ["Charges from +1 to −3 were calculated, in a supercell of 80 atoms whose images lie 10.8 Å apart. There, at one mean-value k-point, away from Γ, VASP relaxed 21 defect structures with PBEsol, and then, with r²SCAN, the best at each charge that the defect held. A relaxation stops, often at its first step in the second functional, once it is predicted to gain under 4 meV more in the first or 8 meV in the second, and that gain is counted. One that runs out of steps may have up to 50 meV left. The size correction (after Kumagai and Oba) uses a static permittivity of 9.3 to 15.4 by axis.", "Where Hf has a partly filled d or f shell, its levels are less sure, since its structures and spins come from semilocal functionals, and a hybrid too can misplace such a shell.", "Only the nearest neighbours are listed, so longer bonds may be left out.", "The remaining notes are on the crystal's structure and ground state.", "The gap in r²SCAN is typically 20 to 30% too narrow, by our tests."], "caution": "Some of these results are doubtful; see the notes after them.", "structure": {"cell": {"a": 4.059, "b": 10.937, "c": 10.772}, "sites": [["Lu", "8f", 0, 0.1397, 0.0641], ["Zr", "4c", 0, 0.8201, 0.25], ["O", "4c", 0, 0.2556, 0.25], ["O", "8f", 0, 0.0481, 0.6182], ["O", "8f", 0, 0.2948, 0.5828]], "relaxed_in": "r²SCAN", "starting_structure": "a calculated one, made by putting other elements into a structure from the Materials Project or the Crystallography Open Database and relaxing it with the learned potential PET-OMat"}, "values": {"host_band_gap_eV": 5.8, "stable_charges": null, "transition_levels": [{"charges": "+1/-2", "above_valence_band_eV": null, "below_conduction_band_eV": null}]}, "ground_state": {"method": "r²SCAN", "program": "our DFT code", "energy_above_hull_meV_per_atom": 37, "magnetic_order": "none"}, "notes_on_the_results": {"notes": ["VASP then ran HSE06 on six of the defect's structures and on the perfect cell, with the atoms held. Those are the states that were stable in r²SCAN or might become so, with any other spin that lay lowest in PBEsol but that neither of the two could hold, and the hybrid hasn't tested any other charge. The valence-band top is the perfect cell's highest level, moved by r²SCAN's step from its k-point to the true top, and the gap of 5.8 eV is HSE06's by our DFT code.", "The study in r²SCAN has these doubts. At a charge of −2, but for the move of the conduction-band bottom to HSE06's, electrons are bound hardly more deeply than in the perfect crystal, if at all, and may lie on the host. So that charge isn't counted. The closed shell at a charge of −1 came out unstable beside a stable open one, from whose structure it wasn't started. So a lower form or spin of it may have been missed, and its energy and levels aren't settled. By this method an electron also traps itself in the perfect crystal, by 0.21 eV, so no more than the rest of its depth binds it to the defect. Whether a charge more negative than −1 is stable isn't known, since that turns on an energy that this method can't give. The hybrid ran only on its structures, so a level beside a charge of −1 and −2 isn't settled here either.", "As the Fermi level rises through the gap, the defect's charge seems to go from +1 to −2. (+1/−2) isn't settled: at a charge of 0, the study in r²SCAN, with self-interaction taken out, traps its electron, and the hybrid binds it less than that study does, and by under 0.6 eV if at all, on a structure from that study. Whatever that state's energy, the charges +1 and −1 cross 5.59 eV above the valence-band top and 0.21 eV below the conduction-band bottom, so the donor level is at least that deep. The charge of −2 may not be stable at all, since the state at a charge of 0 may lie lower.", "Counting from the valence-band top, the study from r²SCAN's energies, in the same gap, has (+1/0) at 5.10 eV; (0/−2) unsettled at 5.57 eV. That study's energy at a charge of 0 isn't plain r²SCAN's, whose self-interaction tends to spread a carrier. The trapped electron's energy is taken from its orbital, as calculated in the same structure without that carrier. Not all of that study's levels are settled.", "At a charge of +1, it has 6 O at 2.03 to 2.26 Å, where Lu had 6 O at 2.13 to 2.37 Å. At a charge of −2, with one unpaired electron and 72% of the atoms' spin on two Zr and one Hf, it has 6 O at 2.04 to 2.27 Å, where Lu had 6 O at 2.13 to 2.37 Å, and one O atom has moved 0.8 Å off its site.", "With self-interaction taken out, the study in r²SCAN traps an electron 0.70 eV from the conduction-band bottom, at a charge of 0. Methods can differ by half an eV or more on such a carrier, even on one structure.", "These further numbers aren't settled. A state at a charge of 0 isn't counted, since a carrier is bound less than in r²SCAN with its self-interaction taken out. If it is counted, then by HSE06's own states, at +1, 0, −1, −2 and −3, (+1/−2) lies 0.26 eV below the conduction-band bottom, and the metastable (+1/0) lies 0.17 eV below the conduction-band bottom.", "HSE06 often makes so wide a gap too narrow, by a few tenths of an eV or, in the widest, by over 2 eV, so levels may lie further from one edge or both than is given, and one just inside the true gap may be missed."], "on_the_method": {"known_error": "Twenty donors' levels were 0.13 eV from measured ones on average, but the eight deeper than 0.1 eV were 0.3 off and the worst 1.2."}}, "run_times": {"this_property": ["Our DFT code, r²SCAN single point (16 atoms, 48 k-points): 6 s on 4 vCPUs (AMD EPYC 9R45).", "Our DFT code, HSE06 single point with band energies (16 atoms, 24 k-points, bands at 3 k-points): 78 s on 16 vCPUs (AMD EPYC).", "Our DFT code, r²SCAN single point with band energies (16 atoms, 96 k-points, bands at 4 k-points): 17 s on 4 vCPUs (AMD EPYC).", "Our DFT code, r²SCAN DFPT Γ-point phonons, permittivity and Born charges with their ground state (16 atoms, 48 k-points, further k-points of its own for the field's response): 3.4 min on 4 vCPUs (Intel Xeon Platinum 8488C).", "pydefect, finite-size charge corrections, 34 runs: 2 to 4 s each on 4 vCPUs (AMD EPYC), summing to 90 s.", "Its runs, timed or not, include those on the perfect crystal, and the semilocal search for the defect's structures."]}}